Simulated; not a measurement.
{"material": "amorphous Si₅₈Ba₂₆Zr₁₆ oxide", "family": "silicate glasses and oxynitrides", "design": {"base": "Si", "second": "Ba", "second_percent": 26, "third": "Zr", "third_percent": 16, "fourth": null, "fourth_percent": 0, "nitrogen": 0}, "nominal_atomic_percent": {"Ba": 9.49, "O": 63.5, "Si": 21.17, "Zr": 5.84}, "method": "One cell of this glass, which learned potentials quenched from the melt and DFT then relaxed. One cell's values scatter about the glass's. Springs kept the hot anions from pairing. So fast a quench leaves more disorder than a real glass has, and the composition may really crystallise or unmix. VASP then calculated the cells in r²SCAN+rVV10 at one k-point, without spin. A learned potential proposes how the ions follow a strain or a field, and directions in which it slides are pinned. That can leave one cell's modulus a fifth too high. The moduli are Voigt's averages, an upper bound. Neighbours are counted within 1.32 times the cation's usual distance to its three nearest anions, and their means are over the cations. The mean bond length averages each kind of bond's median. The formation energy is from the elements' crystals and molecules, with no correction. The electrons' responses are plain r²SCAN's. The spectrum is of independent electrons on a finer mesh, with the empty bands raised by HSE06's shift. Tauc's line is fitted where α is 30,000 to 200,000 per cm, and no gap is given where it ends well below the cells' lowest transitions. The index is at 633 nm, from ε∞ in a finite field, with that spectrum's dispersion.", "check_against_measurements": {"summary": "Against measurements on dense films and bulk glasses of oxides and oxynitrides, this method's mean error, and its root-mean-square error in a change, were: density 1% low and 5% (45 cases); Young's modulus 18% low and 21% (29 cases); index 1% high and 3% (34 cases); dielectric constant κ 3% low and 37% (76 cases); Tauc gap 13% low and 23% (31 cases, and 1 with no value). Over amorphous materials of all sorts, they were 1% high and 2% for 50 bond lengths, and 1% high and 13% for 53 coordination numbers. No formation energy or thermal conductivity was compared.", "properties": {"density": {"bar": "met", "least_change_taken_as_resolved": "12%"}, "Young's modulus": {"bar": "missed, with an error in a change of 21% (23% among films), against a bar of 11% and 64% for predicting no change", "least_change_taken_as_resolved": "26%"}, "refractive index": {"bar": "missed, with an error in a change of 4.1% among films, against a bar of 3.5% and 19% for predicting no change", "least_change_taken_as_resolved": "7%"}, "dielectric constant κ": {"bar": "missed, with an error in a change of 37% (45% among films), against a bar of 15% and 90% for predicting no change", "least_change_taken_as_resolved": "57%"}, "Tauc gap": {"bar": "missed, with an error in a change of 23%, against a bar of 9% and 39% for predicting no change", "least_change_taken_as_resolved": "26%"}, "mean bond length": {"bar": "missed, with an error in a change of 2.7% among films, against a bar of 2% and 22% for predicting no change", "least_change_taken_as_resolved": "4%"}, "mean coordination number": {"bar": "missed, with an error in a change of 13% (15% among films), against a bar of 10% and 69% for predicting no change", "least_change_taken_as_resolved": "17%"}}}, "atoms_in_the_cell": {"Ba": 9, "O": 63, "Si": 21, "Zr": 6}, "density_g_per_cm3": 3.779, "youngs_modulus_gpa": 60.943, "mean_coordination": 5.139, "mean_bond_length_angstrom": 2.116, "formation_energy_ev_per_atom": -3.215, "static_dielectric_constant": 8.918, "refractive_index": 1.686, "tauc_gap_ev": 5.828, "bulk_modulus_gpa": 53.401, "shear_modulus_gpa": 23.264, "electronic_dielectric_constant": 2.791, "hse06_gap_between_levels_at_gamma_ev": 5.669, "failures": [], "structure_from_the_learned_potential": {"cubic_cell_side_angstrom": 11.445, "positions_angstrom": {"Ba": [[6.181, 10.871, 5.853], [0.696, 2.94, 4.937], [9.033, 6.204, 4.952], [9.986, 2.684, 1.222], [2.237, 4.451, 0.644], [8.174, 10.968, 10.652], [0.751, 8.677, 11.158], [2.388, 5.684, 8.003], [5.403, 1.928, 1.896]], "O": [[9.619, 3.501, 4.752], [8.942, 2.414, 7.619], [5.391, 1.746, 10.397], [11.146, 4.613, 11.367], [3.602, 8.734, 0.432], [5.865, 8.741, 1.715], [1.935, 7.523, 5.99], [11.025, 8.564, 2.234], [1.222, 6.62, 1.897], [8.927, 1.951, 10.318], [11.415, 9.134, 5.16], [9.252, 7.95, 8.459], [1.93, 10.897, 10.157], [6.782, 3.835, 6.572], [8.013, 9.388, 6.502], [1.385, 3.436, 7.557], [10.706, 10.683, 10.221], [2.984, 1.859, 9.13], [7.941, 1.116, 1.996], [0.94, 0.232, 4.7], [11.417, 6.598, 4.05], [6.729, 6.04, 9.883], [6.902, 9.01, 8.879], [0.513, 1.121, 8.644], [4.731, 4.221, 9.108], [4.372, 3.864, 5.081], [4.022, 6.4, 4.097], [10.61, 6.209, 6.827], [7.254, 6.92, 7.072], [4.52, 8.015, 9.493], [5.922, 4.018, 0.002], [6.417, 5.475, 4.642], [7.069, 3.397, 9.119], [1.073, 2.333, 2.163], [1.212, 11.065, 1.824], [9.796, 6.174, 2.128], [7.365, 5.861, 1.061], [9.983, 11.228, 2.939], [5.236, 10.815, 0.107], [0.318, 8.396, 7.837], [4.794, 8.97, 4.439], [4.13, 4.148, 2.453], [2.127, 4.875, 4.093], [3.045, 1.263, 0.625], [8.318, 8.274, 1.558], [2.514, 6.708, 10.521], [6.657, 2.748, 4.361], [4.124, 10.534, 2.424], [2.344, 1.246, 6.66], [7.46, 10.271, 3.154], [0.505, 1.302, 11.326], [5.15, 8.702, 6.984], [1.896, 10.088, 6.683], [4.804, 5.99, 6.9], [9.372, 4.465, 9.395], [8.321, 0.698, 4.736], [4.758, 10.616, 8.783], [11.223, 6.419, 9.369], [4.86, 6.428, 0.231], [7.113, 7.821, 3.974], [3.482, 11.146, 4.855], [9.433, 6.665, 11.08], [2.26, 9.036, 3.58]], "Si": [[5.682, 3.249, 9.996], [8.698, 6.772, 1.062], [11.2, 6.972, 2.489], [10.637, 7.205, 8.027], [8.694, 2.978, 9.124], [1.791, 1.984, 8.053], [5.996, 4.009, 5.123], [1.52, 1.103, 1.209], [3.874, 7.445, 10.871], [3.738, 4.758, 3.855], [5.266, 9.101, 8.541], [0.953, 8.793, 6.388], [4.721, 9.718, 1.139], [2.116, 11.389, 5.757], [7.172, 8.739, 2.676], [3.632, 9.867, 3.824], [6.235, 5.635, 11.352], [10.302, 5.444, 10.323], [8.435, 0.157, 3.186], [0.481, 0.253, 10.031], [7.878, 8.351, 7.679]], "Zr": [[1.972, 6.969, 4.067], [8.341, 2.496, 5.675], [0.182, 10.222, 3.38], [3.796, 0.374, 10.213], [6.24, 5.291, 8.04], [5.544, 7.27, 5.402]]}}, "structure_relaxed_by_dft": {"cubic_cell_side_angstrom": 11.41, "positions_angstrom": {"Ba": [[6.16, 10.853, 5.837], [0.69, 2.947, 4.924], [9.009, 6.161, 4.949], [9.966, 2.676, 1.246], [2.242, 4.408, 0.6], [8.114, 10.961, 10.672], [0.731, 8.637, 11.111], [2.384, 5.683, 7.961], [5.37, 1.909, 1.89]], "O": [[9.582, 3.494, 4.695], [8.951, 2.42, 7.596], [5.385, 1.72, 10.348], [11.119, 4.604, 11.347], [3.57, 8.709, 0.427], [5.832, 8.685, 1.708], [1.949, 7.512, 5.973], [10.991, 8.516, 2.235], [1.236, 6.585, 1.893], [8.92, 1.968, 10.313], [11.381, 9.1, 5.147], [9.232, 7.938, 8.444], [1.908, 10.861, 10.131], [6.789, 3.83, 6.55], [8.0, 9.374, 6.473], [1.343, 3.449, 7.551], [10.647, 10.654, 10.226], [2.963, 1.867, 9.112], [7.905, 1.117, 1.965], [0.919, 0.236, 4.684], [11.393, 6.543, 4.046], [6.708, 6.03, 9.866], [6.877, 8.989, 8.851], [0.489, 1.124, 8.627], [4.718, 4.208, 9.072], [4.36, 3.833, 5.073], [4.018, 6.378, 4.077], [10.602, 6.196, 6.814], [7.248, 6.903, 7.047], [4.508, 7.976, 9.466], [5.9, 3.993, 0.004], [6.399, 5.443, 4.606], [7.06, 3.382, 9.089], [1.088, 2.328, 2.178], [1.222, 11.021, 1.818], [9.76, 6.139, 2.13], [7.33, 5.846, 1.08], [9.946, 11.18, 2.881], [5.238, 10.762, 0.085], [0.333, 8.387, 7.83], [4.785, 8.955, 4.419], [4.107, 4.13, 2.436], [2.125, 4.861, 4.114], [3.046, 1.251, 0.622], [8.295, 8.262, 1.549], [2.488, 6.676, 10.477], [6.631, 2.702, 4.356], [4.12, 10.521, 2.403], [2.315, 1.272, 6.64], [7.405, 10.25, 3.13], [0.503, 1.315, 11.305], [5.134, 8.666, 6.952], [1.905, 10.073, 6.665], [4.801, 5.962, 6.866], [9.347, 4.477, 9.357], [8.313, 0.68, 4.706], [4.717, 10.579, 8.743], [11.204, 6.415, 9.358], [4.823, 6.398, 0.248], [7.107, 7.792, 3.965], [3.472, 11.144, 4.829], [9.4, 6.652, 11.05], [2.25, 9.03, 3.572]], "Si": [[5.667, 3.229, 9.958], [8.667, 6.754, 1.067], [11.174, 6.924, 2.487], [10.617, 7.195, 8.016], [8.691, 2.978, 9.103], [1.761, 1.996, 8.041], [5.987, 3.98, 5.107], [1.522, 1.098, 1.216], [3.846, 7.413, 10.839], [3.729, 4.733, 3.847], [5.242, 9.068, 8.51], [0.962, 8.775, 6.375], [4.706, 9.68, 1.127], [2.106, 11.377, 5.737], [7.142, 8.712, 2.666], [3.625, 9.857, 3.805], [6.204, 5.614, 11.331], [10.277, 5.436, 10.298], [8.404, 0.154, 3.152], [0.456, 0.258, 10.016], [7.864, 8.339, 7.655]], "Zr": [[1.979, 6.956, 4.05], [8.336, 2.472, 5.651], [0.179, 10.183, 3.363], [3.774, 0.367, 10.18], [6.235, 5.278, 8.017], [5.537, 7.248, 5.372]]}}, "run_times": ["melt and quench on the learned potential PET-MAD-S 1.6 (with VASP's single points, to correct its pressure), 6 runs (98 to 101 atoms): 8,171 to 10,691 s each on 4 vCPUs (AMD EPYC).", "r²SCAN+rVV10 relaxation in VASP, 6 runs (98 to 101 atoms): 272 to 2,135 s each on 16 vCPUs (AMD EPYC).", "r²SCAN response to a field in VASP, 4 runs (98 to 101 atoms): 1,165 to 2,650 s each on 16 vCPUs (AMD EPYC).", "r²SCAN+rVV10 force constants in VASP, 4 runs (98 to 101 atoms): 494 to 803 s each on 16 vCPUs (AMD EPYC).", "r²SCAN+rVV10 elastic constants in VASP, 6 runs (98 to 101 atoms): 1,061 to 1,335 s each on 16 vCPUs (AMD EPYC).", "HSE06 levels in VASP, 4 runs (98 to 101 atoms): 271 to 303 s each on 16 vCPUs (AMD EPYC).", "r²SCAN optical spectrum in VASP, 4 runs (98 to 101 atoms): 523 to 1,215 s each on 16 vCPUs (AMD EPYC, Intel Xeon)."]}